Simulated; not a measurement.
{"material": "Ti₂AlC on SiGe(001)", "family": "metallic compounds on silicon and germanium", "design": {"semiconductor": "SiGe", "face": "(001)", "contact": "Ti2AlC"}, "name": "Ti₂AlC on SiGe(001)", "semiconductor": "SiGe", "semiconductor_face": "(001)", "contact": "Ti2AlC", "contact_structure": "MAX phase", "contact_space_group": "P6_3/mmc", "spin": "none, so any magnetic order is left out", "terminating_element": null, "segregated_element": null, "method": "Periodic cells of alternating semiconductor and contact, each with two interfaces and its own orientation of the contact, which takes the strain. The learned potential PET-MAD chose each cell's endings and arrangement. Our DFT code then relaxed all but the semiconductor's middle in r²SCAN (PAW, 480 eV). A barrier joins r²SCAN's Fermi level to the bulk's HSE06 band edges through the electrostatic potential in that middle, with spin–orbit coupling in the valence edge. It and the interface energy are means of the cell's two interfaces. The interface energy is against the bulk semiconductor and the strained contact, whose strain energy is the learned potential's, at the chemical potentials given, and against the pure element for any added atoms. A relaxation has settled once its forces are under 0.12 eV/Å and the next step promises under 0.03 eV, or once they are under 0.35 eV/Å and two steps have gained under 0.03 eV.", "check_against_measurements": {"summary": "This method failed its comparison with measurements on such contacts. Against published barriers of 12 compound contacts on Si and Ge, half of them sputtered nitrides and most with one reading, it was 0.30 eV off (root mean square). The difference between two contacts was 0.36 eV off, which is worse than the 0.26 eV of predicting none, and had the right sign in only 7 of 18 pairs that differ by 0.2 eV or more. Three of the nitrides, including the worst miss, had an amorphous layer at the interface, which the calculation lacks, but it fails without them too. SiGe and interface energies are unchecked. So these values are this method's, and aren't known to be a real contact's.", "properties": {}}, "notes": ["every interface is clean and at 0 K; the search lets the outer 3 to 4 Å of each crystal mix, which for a reactive metal can take up most or all of the contact, as that may be only 11 Å thick", "the search is short and can miss the lowest arrangement, and the barriers have no image lowering or band bending", "the k-mesh is shifted to leave out the zone's centre, so states at a band's very edge aren't sampled; a negative barrier means that the Fermi level lies in the band, and its size is rough", "VASP supplied the band edges' small steps from the k-mesh to the true extrema, and the spin–orbit shift", "SiGe is an ordered crystal, which stands for the alloy with equal parts"], "caution": "Some of these results are doubtful; see the notes after them.", "electron_barrier_eV": 0.53, "hole_barrier_eV": 0.51, "hse06_band_gap_eV": 1.03, "interface_energy_J_per_m2": 0.08, "values_are": "means over the cells", "cells_without_a_result": 0, "barrier_standard_error_eV": 0.08, "barrier_standard_error_is": "from the 0.14 eV by which such a contact's cells usually scatter", "chemical_potentials_against_the_elements_eV": {"Si": 0.01, "Ge": 0.01, "Ti": -0.55, "Al": -1.11, "C": -1.11}, "cells": [{"contact_face": "(0001)", "contact_strains_percent": [4.8, 0.8], "area_angstrom2": 76.9, "formula": "C36Al27Ge41Si38Ti74", "electron_barrier_eV": 0.6, "hole_barrier_eV": 0.43, "interface_energy_J_per_m2": 0.01, "rough_electron_barriers_at_the_semiconductors_upper_and_lower_faces_from_the_field_in_its_middle_eV": [0.67, 0.53], "depth_of_the_deepest_atom_whose_bonding_differs_from_the_bulks_angstrom": 4.2, "k_mesh": [6, 2, 1], "largest_force_eV_per_angstrom": 0.079, "relaxation_settled": true, "thickest_mixed_layer_angstrom": 0.6, "contact_atoms": 137, "contact_atoms_over_3.6_angstrom_from_the_semiconductors": 107, "structure_from_the_learned_potential": {"lattice_angstrom": [[3.921, 3.921, 0.0], [-11.762, 7.841, 0.0], [2.76, 1.039, 46.646]], "species": ["Ti", "Ti", "Ti", "Ti", "Ti", "Ti", "Ti", "Ti", "Ti", "C", "C", "C", "C", "C", "C", "C", "C", "C", "Ti", "Ti", "Ti", "Ti", "Ti", "Ti", "Ti", "Ti", "Ti", "Ge", "Ge", "Ge", "Ge", "Ge", "Ge", "Ti", "Si", "Si", "Si", "Si", "Si", "Ge", "Ge", "Ge", "Ge", "Ge", "Si", "Si", "Si", "Si", "Si", "Ge", "Ge", "Ge", "Ge", "Ge", "Si", "Si", "Si", "Si", "Si", "Ge", "Ge", "Ge", "Ge", "Ge", "Si", "Si", "Si", "Si", "Si", "Ge", "Ge", "Ge", "Ge", "Ge", "Si", "Si", "Si", "Si", "Si", "Ge", "Ge", "Ge", "Ge", "Ge", "Si", "Si", "Si", "Si", "Si", "Ge", "Ge", "Ge", "Ge", "Ge", "Si", "Si", "Si", "Si", "Si", "Ti", "Ge", "Si", "Ge", "Si", "Ge", "Ge", "Ge", "Si", "Ti", "Ti", "Ti", "Ti", "Ti", "Ti", "Ti", "Ti", "Ti", "C", "C", "C", "C", "C", "C", "C", "C", "C", "Ti", "Ti", "Ti", "Ti", "Ti", "Ti", "Ti", "Ti", "Ti", "Al", "Al", "Al", "Al", "Al", "Al", "Al", "Al", "Al", "Ti", "Ti", "Ti", "Ti", "Ti", "Ti", "Ti", "Ti", "Ti", "C", "C", "C", "C", "C", "C", "C", "C", "C", "Ti", "Ti", "Ti", "Ti", "Ti", "Ti", "Ti", "Ti", "Ti", "Al", "Al", "Al", "Al", "Al", "Al", "Al", "Al", "Al", "Ti", "Ti", "Ti", "Ti", "Ti", "Ti", "Ti", "Ti", "Ti", "C", "C", "C", "C", "C", "C", "C", "C", "C", "Ti", "Ti", "Ti", "Ti", "Ti", "Ti", "Ti", "Ti", "Ti", "Al", "Al", "Al", "Al", "Al", "Al", "Al", "Al", "Al"], "cartesian_positions_angstrom": [[-1.145, 6.529, -14.972], [-2.016, 3.439, -14.97], [1.051, 4.303, -14.956], [-4.21, 5.652, -14.925], [-9.43, 6.925, -14.898], [0.162, 1.246, -14.916], [-8.545, 9.969, -14.896], [-3.322, 8.666, -14.89], [-6.364, 7.798, -14.881], [-2.453, 5.212, -13.868], [0.608, 6.069, -13.855], [-7.675, 6.483, -13.801], [-0.284, 2.988, -13.829], [-5.499, 4.336, -13.77], [-6.799, 9.548, -13.751], [-9.854, 8.658, -13.748], [-4.616, 7.369, -13.729], [2.773, 3.884, -13.75], [-0.725, 4.764, -12.801], [-3.73, 3.907, -12.7], [-8.092, 8.215, -12.66], [-5.042, 9.13, -12.657], [1.437, 2.576, -12.688], [-2.827, 6.875, -12.654], [-7.269, 11.301, -12.638], [-5.928, 6.057, -12.61], [-1.643, 1.704, -12.632], [-0.554, 6.471, -10.681], [0.592, 4.087, -10.684], [-4.084, 5.772, -10.574], [-7.882, 6.477, -10.533], [0.213, 1.384, -10.456], [-7.848, 9.65, -10.444], [-2.012, 3.875, -10.249], [-1.913, 1.534, -9.301], [-5.849, 9.834, -9.128], [-5.984, 5.981, -9.143], [-2.235, 6.118, -9.05], [-9.717, 9.664, -8.952], [-5.832, 7.889, -7.698], [-1.961, 3.918, -7.698], [-5.968, 4.082, -7.625], [-9.771, 7.748, -7.58], [1.984, 3.807, -7.582], [0.022, -0.013, -6.223], [-3.955, 7.859, -6.222], [-7.788, 7.835, -6.259], [-0.019, 3.923, -6.261], [-3.928, 3.927, -6.292], [0.0, 1.96, -4.852], [-7.841, 5.881, -4.852], [-7.841, 9.802, -4.852], [0.0, 5.881, -4.852], [-3.921, 5.881, -4.852], [-5.881, 9.802, -3.465], [-1.96, 5.881, -3.465], [-5.881, 5.881, -3.465], [1.96, 1.96, -3.465], [-1.96, 1.96, -3.465], [-9.802, 7.841, -2.079], [-5.881, 3.921, -2.079], [-5.881, 7.841, -2.079], [1.96, 3.921, -2.079], [-1.96, 3.921, -2.079], [-3.921, 7.841, -0.693], [0.0, 3.921, -0.693], [-3.921, 3.921, -0.693], [-7.841, 7.841, -0.693], [0.0, 0.0, -0.693], [-7.841, 5.881, 0.693], [0.0, 5.881, 0.693], [-3.921, 5.881, 0.693], [-7.841, 9.802, 0.693], [0.0, 1.96, 0.693], [-1.96, 5.881, 2.079], [1.96, 1.96, 2.079], [-1.96, 1.96, 2.079], [-5.881, 5.881, 2.079], [-5.881, 9.802, 2.079], [-5.881, 3.921, 3.465], [1.96, 3.921, 3.465], [-1.96, 3.921, 3.465], [-5.881, 7.841, 3.465], [-9.802, 7.841, 3.465], [0.0, 3.921, 4.852], [-7.841, 7.841, 4.852], [0.0, 0.0, 4.852], [-3.921, 3.921, 4.852], [-3.921, 7.841, 4.852], [0.152, 5.867, 6.229], [-7.866, 9.784, 6.165], [-0.026, 1.969, 6.272], [-3.98, 5.898, 6.291], [-7.954, 5.881, 6.251], [-1.833, 5.775, 7.544], [-6.03, 9.718, 7.647], [-9.751, 9.601, 7.581], [-1.904, 1.85, 7.919], [-6.319, 5.876, 8.009], [-3.977, 5.863, 8.941], [-9.749, 7.688, 9.108], [-6.29, 7.947, 9.194], [-2.082, 3.886, 9.192], [-0.174, 1.132, 9.476], [-5.332, 3.377, 9.387], [-3.8, 8.458, 9.457], [0.596, 4.394, 9.473], [2.653, 2.832, 9.521], [-8.39, 8.477, 11.369], [-6.213, 6.189, 11.396], [-1.877, 1.86, 11.508], [-5.342, 9.272, 11.464], [-11.472, 7.546, 11.482], [-0.989, 4.97, 11.5], [-3.984, 4.096, 11.486], [1.106, 2.733, 11.53], [-3.128, 7.087, 11.553], [-7.951, 6.685, 12.51], [-7.096, 9.712, 12.571], [-4.917, 7.54, 12.589], [-10.136, 8.842, 12.606], [-3.599, 2.33, 12.634], [-0.591, 3.191, 12.649], [2.473, 4.052, 12.646], [-5.76, 4.51, 12.618], [-2.714, 5.371, 12.672], [-6.666, 7.968, 13.686], [-9.686, 7.102, 13.694], [-8.833, 10.139, 13.739], [-7.528, 4.952, 13.718], [0.741, 4.492, 13.777], [-0.126, 1.427, 13.774], [-4.488, 5.817, 13.746], [-2.301, 3.625, 13.779], [-1.411, 6.692, 13.779], [-1.873, 1.862, 16.001], [1.183, 2.728, 15.993], [-4.055, 4.063, 16.002], [-1.0, 4.926, 16.004], [-6.247, 6.242, 15.976], [-3.187, 7.126, 15.991], [-8.397, 8.387, 15.969], [-5.357, 9.281, 15.968], [-11.433, 7.511, 15.98], [0.747, 4.486, 18.231], [-0.122, 1.434, 18.227], [-1.433, 6.669, 18.231], [-2.303, 3.617, 18.232], [-7.531, 4.928, 18.232], [-4.482, 5.8, 18.23], [-9.705, 7.099, 18.232], [-6.658, 7.975, 18.233], [-8.834, 10.147, 18.228], [-3.609, 2.311, 19.361], [-0.558, 3.18, 19.359], [-5.787, 4.492, 19.36], [-2.738, 5.362, 19.36], [-7.963, 6.669, 19.362], [-4.915, 7.541, 19.36], [-10.141, 8.843, 19.358], [-7.092, 9.716, 19.36], [2.492, 4.05, 19.358], [-1.864, 1.873, 20.487], [1.185, 2.744, 20.487], [-4.043, 4.054, 20.488], [-0.994, 4.924, 20.488], [-6.22, 6.233, 20.489], [-3.172, 7.104, 20.489], [-8.398, 8.41, 20.489], [-5.349, 9.282, 20.49], [-11.448, 7.537, 20.487], [0.759, 4.498, 22.734], [-0.113, 1.449, 22.734], [-1.419, 6.677, 22.733], [-2.29, 3.626, 22.734], [-7.518, 4.937, 22.733], [-4.468, 5.807, 22.733], [-9.697, 7.114, 22.734], [-6.647, 7.987, 22.734], [-8.826, 10.163, 22.734], [-1.862, 1.877, 24.978], [1.187, 2.747, 24.978], [-4.04, 4.056, 24.974], [-0.991, 4.926, 24.977], [-6.219, 6.236, 24.974], [-3.17, 7.106, 24.973], [-8.396, 8.411, 24.976], [-5.347, 9.284, 24.975], [-11.446, 7.539, 24.977], [-3.606, 2.313, 26.105], [-0.556, 3.182, 26.107], [-5.784, 4.493, 26.1], [-2.735, 5.363, 26.102], [-7.96, 6.668, 26.104], [-4.912, 7.541, 26.103], [-10.138, 8.844, 26.104], [-7.088, 9.716, 26.105], [2.494, 4.052, 26.107], [0.75, 4.489, 27.236], [-0.119, 1.436, 27.236], [-1.432, 6.673, 27.23], [-2.302, 3.622, 27.235], [-7.527, 4.926, 27.23], [-4.479, 5.8, 27.229], [-9.703, 7.101, 27.232], [-6.654, 7.974, 27.236], [-8.831, 10.148, 27.234], [-1.863, 1.87, 29.46], [1.192, 2.715, 29.472], [-4.072, 4.067, 29.477], [-1.016, 4.945, 29.465], [-6.23, 6.217, 29.492], [-3.189, 7.104, 29.488], [-8.407, 8.388, 29.491], [-5.349, 9.275, 29.494], [-11.441, 7.506, 29.483]]}, "structure_relaxed_in_r2scan": {"lattice_angstrom": [[3.921, 3.921, 0.0], [-11.762, 7.841, 0.0], [2.779, 1.05, 46.669]], "species": ["Ti", "Ti", "Ti", "Ti", "Ti", "Ti", "Ti", "Ti", "Ti", "C", "C", "C", "C", "C", "C", "C", "C", "C", "Ti", "Ti", "Ti", "Ti", "Ti", "Ti", "Ti", "Ti", "Ti", "Ge", "Ge", "Ge", "Ge", "Ge", "Ge", "Ti", "Si", "Si", "Si", "Si", "Si", "Ge", "Ge", "Ge", "Ge", "Ge", "Si", "Si", "Si", "Si", "Si", "Ge", "Ge", "Ge", "Ge", "Ge", "Si", "Si", "Si", "Si", "Si", "Ge", "Ge", "Ge", "Ge", "Ge", "Si", "Si", "Si", "Si", "Si", "Ge", "Ge", "Ge", "Ge", "Ge", "Si", "Si", "Si", "Si", "Si", "Ge", "Ge", "Ge", "Ge", "Ge", "Si", "Si", "Si", "Si", "Si", "Ge", "Ge", "Ge", "Ge", "Ge", "Si", "Si", "Si", "Si", "Si", "Ti", "Ge", "Si", "Ge", "Si", "Ge", "Ge", "Ge", "Si", "Ti", "Ti", "Ti", "Ti", "Ti", "Ti", "Ti", "Ti", "Ti", "C", "C", "C", "C", "C", "C", "C", "C", "C", "Ti", "Ti", "Ti", "Ti", "Ti", "Ti", "Ti", "Ti", "Ti", "Al", "Al", "Al", "Al", "Al", "Al", "Al", "Al", "Al", "Ti", "Ti", "Ti", "Ti", "Ti", "Ti", "Ti", "Ti", "Ti", "C", "C", "C", "C", "C", "C", "C", "C", "C", "Ti", "Ti", "Ti", "Ti", "Ti", "Ti", "Ti", "Ti", "Ti", "Al", "Al", "Al", "Al", "Al", "Al", "Al", "Al", "Al", "Ti", "Ti", "Ti", "Ti", "Ti", "Ti", "Ti", "Ti", "Ti", "C", "C", "C", "C", "C", "C", "C", "C", "C", "Ti", "Ti", "Ti", "Ti", "Ti", "Ti", "Ti", "Ti", "Ti", "Al", "Al", "Al", "Al", "Al", "Al", "Al", "Al", "Al"], "cartesian_positions_angstrom": [[-1.154, 6.538, -14.958], [-2.025, 3.434, -14.966], [1.043, 4.297, -14.938], [-4.223, 5.648, -14.916], [-9.45, 6.923, -14.877], [0.154, 1.246, -14.894], [-8.559, 9.973, -14.876], [-3.331, 8.661, -14.884], [-6.381, 7.794, -14.874], [-2.466, 5.208, -13.873], [0.597, 6.063, -13.855], [-7.692, 6.468, -13.792], [-0.292, 2.985, -13.821], [-5.506, 4.338, -13.763], [-6.816, 9.537, -13.729], [-9.862, 8.662, -13.726], [-4.634, 7.365, -13.727], [2.758, 3.886, -13.722], [-0.746, 4.756, -12.794], [-3.724, 3.904, -12.702], [-8.11, 8.211, -12.656], [-5.044, 9.114, -12.636], [1.417, 2.576, -12.662], [-2.839, 6.879, -12.645], [-7.279, 11.301, -12.628], [-5.95, 6.05, -12.614], [-1.659, 1.724, -12.638], [-0.603, 6.479, -10.713], [0.555, 4.07, -10.667], [-4.085, 5.8, -10.565], [-7.83, 6.395, -10.535], [0.198, 1.328, -10.478], [-7.841, 9.698, -10.461], [-2.043, 3.914, -10.228], [-1.94, 1.553, -9.313], [-5.835, 9.821, -9.124], [-5.958, 5.967, -9.104], [-2.22, 6.152, -9.031], [-9.728, 9.686, -8.983], [-5.83, 7.886, -7.678], [-1.933, 3.916, -7.688], [-5.954, 4.082, -7.582], [-9.762, 7.763, -7.603], [1.995, 3.828, -7.592], [0.034, -0.016, -6.226], [-3.954, 7.857, -6.205], [-7.793, 7.835, -6.255], [0.005, 3.922, -6.252], [-3.908, 3.927, -6.284], [0.0, 1.96, -4.852], [-7.841, 5.881, -4.852], [-7.841, 9.802, -4.852], [0.0, 5.881, -4.852], [-3.921, 5.881, -4.852], [-5.881, 9.802, -3.465], [-1.96, 5.881, -3.465], [-5.881, 5.881, -3.465], [1.96, 1.96, -3.465], [-1.96, 1.96, -3.465], [-9.802, 7.841, -2.079], [-5.881, 3.921, -2.079], [-5.881, 7.841, -2.079], [1.96, 3.921, -2.079], [-1.96, 3.921, -2.079], [-3.921, 7.841, -0.693], [0.0, 3.921, -0.693], [-3.921, 3.921, -0.693], [-7.841, 7.841, -0.693], [0.0, 0.0, -0.693], [-7.841, 5.881, 0.693], [0.0, 5.881, 0.693], [-3.921, 5.881, 0.693], [-7.841, 9.802, 0.693], [0.0, 1.96, 0.693], [-1.96, 5.881, 2.079], [1.96, 1.96, 2.079], [-1.96, 1.96, 2.079], [-5.881, 5.881, 2.079], [-5.881, 9.802, 2.079], [-5.881, 3.921, 3.465], [1.96, 3.921, 3.465], [-1.96, 3.921, 3.465], [-5.881, 7.841, 3.465], [-9.802, 7.841, 3.465], [0.0, 3.921, 4.852], [-7.841, 7.841, 4.852], [0.0, 0.0, 4.852], [-3.921, 3.921, 4.852], [-3.921, 7.841, 4.852], [0.174, 5.87, 6.23], [-7.884, 9.782, 6.167], [-0.012, 1.972, 6.27], [-3.947, 5.902, 6.287], [-7.934, 5.881, 6.252], [-1.796, 5.792, 7.542], [-6.027, 9.7, 7.619], [-9.757, 9.556, 7.609], [-1.858, 1.859, 7.928], [-6.298, 5.828, 8.018], [-3.947, 5.838, 8.922], [-9.71, 7.615, 9.152], [-6.267, 7.944, 9.177], [-2.056, 3.904, 9.191], [-0.08, 1.126, 9.449], [-5.366, 3.37, 9.409], [-3.827, 8.451, 9.459], [0.59, 4.464, 9.484], [2.617, 2.872, 9.502], [-8.401, 8.457, 11.389], [-6.214, 6.177, 11.402], [-1.876, 1.863, 11.507], [-5.356, 9.264, 11.446], [-11.478, 7.543, 11.47], [-0.999, 4.974, 11.494], [-3.991, 4.11, 11.469], [1.112, 2.737, 11.53], [-3.15, 7.085, 11.551], [-7.958, 6.672, 12.494], [-7.1, 9.709, 12.555], [-4.93, 7.542, 12.582], [-10.144, 8.843, 12.595], [-3.601, 2.335, 12.616], [-0.591, 3.197, 12.628], [2.473, 4.062, 12.635], [-5.772, 4.509, 12.614], [-2.727, 5.374, 12.666], [-6.676, 7.965, 13.668], [-9.695, 7.1, 13.68], [-8.836, 10.137, 13.718], [-7.541, 4.949, 13.709], [0.736, 4.501, 13.752], [-0.129, 1.431, 13.752], [-4.499, 5.813, 13.737], [-2.3, 3.628, 13.757], [-1.407, 6.694, 13.757], [-1.889, 1.847, 15.992], [1.168, 2.723, 15.983], [-4.063, 4.055, 15.993], [-1.014, 4.915, 15.993], [-6.263, 6.228, 15.968], [-3.201, 7.107, 15.981], [-8.423, 8.375, 15.959], [-5.383, 9.253, 15.956], [-11.456, 7.509, 15.971], [0.749, 4.491, 18.236], [-0.121, 1.442, 18.231], [-1.429, 6.674, 18.234], [-2.299, 3.622, 18.235], [-7.528, 4.931, 18.231], [-4.48, 5.803, 18.232], [-9.705, 7.105, 18.229], [-6.657, 7.978, 18.229], [-8.833, 10.154, 18.23], [-3.609, 2.314, 19.36], [-0.559, 3.183, 19.359], [-5.787, 4.494, 19.358], [-2.738, 5.364, 19.358], [-7.965, 6.671, 19.356], [-4.916, 7.543, 19.356], [-10.142, 8.846, 19.355], [-7.093, 9.719, 19.356], [2.491, 4.054, 19.357], [-1.866, 1.874, 20.485], [1.183, 2.746, 20.484], [-4.046, 4.056, 20.485], [-0.997, 4.926, 20.485], [-6.224, 6.235, 20.482], [-3.175, 7.106, 20.484], [-8.401, 8.411, 20.481], [-5.352, 9.283, 20.481], [-11.45, 7.539, 20.482], [0.772, 4.51, 22.738], [-0.099, 1.46, 22.738], [-1.409, 6.691, 22.738], [-2.278, 3.638, 22.738], [-7.506, 4.95, 22.739], [-4.459, 5.821, 22.738], [-9.683, 7.125, 22.739], [-6.634, 7.997, 22.739], [-8.811, 10.175, 22.738], [-1.864, 1.875, 24.994], [1.185, 2.747, 24.994], [-4.043, 4.055, 24.992], [-0.994, 4.924, 24.992], [-6.222, 6.234, 24.996], [-3.173, 7.106, 24.993], [-8.397, 8.409, 24.996], [-5.349, 9.281, 24.996], [-11.447, 7.538, 24.994], [-3.605, 2.313, 26.118], [-0.556, 3.183, 26.12], [-5.785, 4.493, 26.118], [-2.735, 5.363, 26.117], [-7.961, 6.669, 26.124], [-4.913, 7.542, 26.123], [-10.138, 8.845, 26.119], [-7.089, 9.717, 26.122], [2.494, 4.054, 26.119], [0.753, 4.492, 27.246], [-0.116, 1.441, 27.245], [-1.427, 6.673, 27.241], [-2.297, 3.623, 27.245], [-7.524, 4.929, 27.248], [-4.476, 5.801, 27.245], [-9.702, 7.105, 27.247], [-6.652, 7.977, 27.251], [-8.83, 10.153, 27.244], [-1.87, 1.863, 29.482], [1.19, 2.712, 29.493], [-4.083, 4.045, 29.493], [-1.014, 4.939, 29.481], [-6.25, 6.206, 29.519], [-3.203, 7.089, 29.507], [-8.423, 8.381, 29.517], [-5.372, 9.269, 29.523], [-11.457, 7.494, 29.51]]}}, {"contact_face": "(0001)", "contact_strains_percent": [4.8, -2.3], "area_angstrom2": 107.6, "formula": "C52Al39Ge60Si56Ti106", "electron_barrier_eV": 0.56, "hole_barrier_eV": 0.48, "interface_energy_J_per_m2": 0.11, "rough_electron_barriers_at_the_semiconductors_upper_and_lower_faces_from_the_field_in_its_middle_eV": [0.61, 0.5], "depth_of_the_deepest_atom_whose_bonding_differs_from_the_bulks_angstrom": 5.5, "k_mesh": [6, 2, 1], "largest_force_eV_per_angstrom": 0.106, "relaxation_settled": true, "thickest_mixed_layer_angstrom": 0.6, "contact_atoms": 197, "contact_atoms_over_3.6_angstrom_from_the_semiconductors": 155, "structure_from_the_learned_potential": {"lattice_angstrom": [[3.921, 3.921, 0.0], [-15.682, 11.762, 0.0], [4.366, -6.244, 48.076]], "species": ["Ti", "Ti", "Ti", "Ti", "Ti", "Ti", "Ti", "Ti", "Ti", "Ti", "Ti", "Ti", "Ti", "C", "C", "C", "C", "C", "C", "C", "C", "C", "C", "C", "C", "C", "Ti", "Ti", "Ti", "Ti", "Ti", "Ti", "Ti", "Ti", "Ti", "Ti", "Ti", "Ti", "Ti", "Si", "Si", "Si", "Ge", "Si", "Ge", "Ge", "Si", "Si", "Si", "Ge", "Ti", "Ti", "Ge", "Ge", "Ge", "Ge", "Ge", "Ge", "Ge", "Si", "Si", "Si", "Si", "Si", "Si", "Si", "Ge", "Ge", "Ge", "Ge", "Ge", "Ge", "Ge", "Si", "Si", "Si", "Si", "Si", "Si", "Si", "Ge", "Ge", "Ge", "Ge", "Ge", "Ge", "Ge", "Si", "Si", "Si", "Si", "Si", "Si", "Si", "Ge", "Ge", "Ge", "Ge", "Ge", "Ge", "Ge", "Si", "Si", "Si", "Si", "Si", "Si", "Si", "Ge", "Ge", "Ge", "Ge", "Ge", "Ge", "Ge", "Si", "Si", "Si", "Si", "Si", "Si", "Si", "Ge", "Ge", "Ge", "Ge", "Ge", "Ge", "Ge", "Si", "Si", "Si", "Si", "Si", "Si", "Si", "Ge", "Ge", "Ge", "Ge", "Ge", "Ge", "Ge", "Si", "Si", "Si", "Si", "Si", "Si", "Si", "Ge", "Ge", "Ge", "Ge", "Ge", "Ge", "Ge", "Ti", "Ti", "Ti", "Ti", "Ti", "Ti", "Ti", "Ti", "Ti", "Ti", "Ti", "Ti", "Ti", "C", "C", "C", "C", "C", "C", "C", "C", "C", "C", "C", "C", "C", "Ti", "Ti", "Ti", "Ti", "Ti", "Ti", "Ti", "Ti", "Ti", "Ti", "Ti", "Ti", "Ti", "Al", "Al", "Al", "Al", "Al", "Al", "Al", "Al", "Al", "Al", "Al", "Al", "Al", "Ti", "Ti", "Ti", "Ti", "Ti", "Ti", "Ti", "Ti", "Ti", "Ti", "Ti", "Ti", "Ti", "C", "C", "C", "C", "C", "C", "C", "C", "C", "C", "C", "C", "C", "Ti", "Ti", "Ti", "Ti", "Ti", "Ti", "Ti", "Ti", "Ti", "Ti", "Ti", "Ti", "Ti", "Al", "Al", "Al", "Al", "Al", "Al", "Al", "Al", "Al", "Al", "Al", "Al", "Al", "Ti", "Ti", "Ti", "Ti", "Ti", "Ti", "Ti", "Ti", "Ti", "Ti", "Ti", "Ti", "Ti", "C", "C", "C", "C", "C", "C", "C", "C", "C", "C", "C", "C", "C", "Ti", "Ti", "Ti", "Ti", "Ti", "Ti", "Ti", "Ti", "Ti", "Ti", "Ti", "Ti", "Ti", "Al", "Al", "Al", "Al", "Al", "Al", "Al", "Al", "Al", "Al", "Al", "Al", "Al"], "cartesian_positions_angstrom": [[-2.706, 7.156, -13.894], [-4.826, 9.263, -13.848], [-3.592, 4.142, -13.9], [-5.728, 6.264, -13.866], [1.494, 2.905, -13.845], [-1.498, 2.013, -13.862], [-0.579, 5.036, -13.873], [-7.85, 8.353, -13.806], [-15.077, 11.648, -13.806], [-6.968, 11.36, -13.778], [-12.069, 12.539, -13.777], [-9.984, 10.446, -13.745], [-9.048, 13.462, -13.73], [-5.305, 4.544, -12.776], [2.789, 4.228, -12.728], [-2.294, 5.452, -12.758], [-7.409, 6.636, -12.705], [-6.535, 9.63, -12.68], [-4.419, 7.56, -12.725], [-13.806, 12.959, -12.681], [0.731, 6.345, -12.736], [-9.583, 8.724, -12.644], [-0.204, 3.322, -12.706], [-10.765, 13.868, -12.635], [-8.66, 11.737, -12.587], [-11.692, 10.835, -12.557], [-9.118, 7.002, -11.577], [-12.529, 14.294, -11.584], [-0.959, 6.783, -11.626], [-3.081, 8.807, -11.573], [-4.026, 5.86, -11.602], [-1.903, 3.753, -11.596], [-8.264, 9.977, -11.481], [0.128, 1.597, -11.509], [1.097, 4.612, -11.529], [-6.092, 7.963, -11.49], [-10.389, 12.145, -11.468], [-13.403, 11.324, -11.446], [-11.275, 9.094, -11.396], [-2.529, 6.829, -9.608], [-11.863, 13.042, -9.494], [-4.456, 9.474, -9.503], [-0.517, 5.22, -9.51], [1.538, 2.293, -9.467], [-6.792, 10.58, -9.442], [-3.622, 4.473, -9.54], [-1.713, 1.902, -9.335], [-5.921, 5.951, -9.309], [-9.827, 10.037, -9.284], [-9.342, 13.568, -9.223], [-7.97, 8.061, -9.001], [-11.747, 15.621, -8.975], [-13.337, 11.808, -7.93], [-5.596, 7.962, -7.916], [-1.898, 3.796, -7.8], [-1.986, 8.032, -7.605], [1.815, 3.928, -7.605], [-9.73, 11.746, -7.607], [-10.024, 8.162, -7.594], [-7.885, 11.778, -6.148], [-3.92, 7.852, -6.213], [-7.81, 7.862, -6.356], [-0.06, 3.92, -6.199], [-3.882, 3.901, -6.282], [-11.686, 11.764, -6.225], [0.039, -0.029, -6.331], [-11.762, 9.802, -4.852], [-7.841, 5.881, -4.852], [-7.841, 9.802, -4.852], [0.0, 5.881, -4.852], [-3.921, 5.881, -4.852], [-11.762, 13.722, -4.852], [0.0, 1.96, -4.852], [-5.881, 9.802, -3.465], [-1.96, 5.881, -3.465], [-5.881, 5.881, -3.465], [1.96, 1.96, -3.465], [-1.96, 1.96, -3.465], [-9.802, 9.802, -3.465], [-9.802, 13.722, -3.465], [-9.802, 7.841, -2.079], [-1.96, 7.841, -2.079], [-5.881, 7.841, -2.079], [1.96, 3.921, -2.079], [-1.96, 3.921, -2.079], [-9.802, 11.762, -2.079], [-13.722, 11.762, -2.079], [-3.921, 7.841, -0.693], [0.0, 3.921, -0.693], [-3.921, 3.921, -0.693], [-11.762, 11.762, -0.693], [0.0, 0.0, -0.693], [-7.841, 7.841, -0.693], [-7.841, 11.762, -0.693], [-7.841, 5.881, 0.693], [0.0, 5.881, 0.693], [-3.921, 5.881, 0.693], [-11.762, 13.722, 0.693], [0.0, 1.96, 0.693], [-7.841, 9.802, 0.693], [-11.762, 9.802, 0.693], [-1.96, 5.881, 2.079], [1.96, 1.96, 2.079], [-1.96, 1.96, 2.079], [-9.802, 9.802, 2.079], [-9.802, 13.722, 2.079], [-5.881, 5.881, 2.079], [-5.881, 9.802, 2.079], [-1.96, 7.841, 3.465], [1.96, 3.921, 3.465], [-1.96, 3.921, 3.465], [-9.802, 11.762, 3.465], [-13.722, 11.762, 3.465], [-5.881, 7.841, 3.465], [-9.802, 7.841, 3.465], [0.0, 3.921, 4.852], [-11.762, 11.762, 4.852], [0.0, 0.0, 4.852], [-7.841, 7.841, 4.852], [-7.841, 11.762, 4.852], [-3.921, 3.921, 4.852], [-3.921, 7.841, 4.852], [0.014, 5.884, 6.244], [-11.754, 13.718, 6.237], [-0.022, 1.958, 6.239], [-7.848, 9.798, 6.241], [-11.754, 9.802, 6.246], [-3.942, 5.875, 6.242], [-7.821, 5.884, 6.249], [-13.735, 13.708, 7.597], [-1.968, 5.882, 7.597], [-5.876, 9.809, 7.611], [-9.794, 13.713, 7.638], [-9.801, 9.793, 7.655], [-1.963, 1.963, 7.675], [-5.877, 5.863, 7.686], [-13.728, 11.769, 8.996], [1.95, 3.866, 9.009], [-5.853, 7.879, 9.017], [-1.947, 3.974, 9.025], [-9.833, 7.817, 9.029], [-9.784, 11.759, 9.039], [-1.977, 7.773, 9.049], [-7.839, 7.825, 10.36], [-11.772, 11.754, 10.384], [-11.768, 15.666, 10.389], [-3.912, 3.904, 10.413], [0.01, 3.908, 10.444], [-3.93, 7.84, 10.49], [-7.847, 11.779, 10.488], [-0.362, 1.919, 11.734], [-7.466, 5.94, 11.755], [-11.747, 13.708, 11.764], [0.445, 5.888, 11.768], [-4.292, 5.824, 11.778], [-7.865, 9.73, 11.779], [-11.718, 9.862, 11.797], [-3.898, 3.828, 13.767], [-8.087, 8.02, 13.784], [-12.317, 12.231, 13.796], [-5.094, 8.961, 13.812], [-11.474, 15.293, 13.808], [-0.842, 4.732, 13.819], [-9.343, 13.177, 13.822], [1.256, 2.568, 13.835], [-7.231, 11.064, 13.855], [-10.166, 10.102, 13.852], [-3.004, 6.811, 13.866], [-1.782, 1.703, 13.871], [-5.972, 5.897, 13.879], [-13.658, 10.946, 14.906], [-2.18, 3.424, 14.913], [-5.496, 10.645, 14.919], [-10.621, 11.834, 14.916], [-6.391, 7.633, 14.924], [-1.262, 6.425, 14.929], [0.836, 4.298, 14.94], [-3.392, 8.534, 14.958], [-12.72, 13.951, 14.962], [-11.529, 8.851, 14.974], [-0.059, 1.307, 15.0], [-8.474, 9.734, 15.0], [-4.267, 5.521, 15.019], [-14.023, 12.648, 16.086], [-11.02, 13.553, 16.084], [0.441, 6.032, 16.089], [-11.933, 10.553, 16.087], [-2.555, 5.113, 16.095], [-9.797, 8.432, 16.092], [-7.705, 6.332, 16.092], [-5.58, 4.21, 16.097], [-6.779, 9.334, 16.1], [-0.469, 3.02, 16.1], [2.553, 3.909, 16.099], [-8.908, 11.463, 16.1], [-4.688, 7.246, 16.111], [-1.759, 1.722, 18.364], [1.262, 2.62, 18.361], [-3.859, 3.825, 18.362], [-0.839, 4.743, 18.364], [-5.983, 5.941, 18.368], [-2.952, 6.847, 18.368], [-8.082, 8.046, 18.363], [-5.061, 8.968, 18.368], [-10.203, 10.163, 18.361], [-7.175, 11.07, 18.365], [-12.304, 12.271, 18.359], [-9.295, 13.185, 18.36], [-11.399, 15.283, 18.359], [-0.458, 3.012, 20.63], [2.558, 3.916, 20.628], [-2.567, 5.123, 20.632], [0.448, 6.028, 20.633], [-4.678, 7.234, 20.632], [-5.583, 4.218, 20.634], [-6.789, 9.344, 20.632], [-7.694, 6.329, 20.635], [-8.901, 11.456, 20.628], [-9.804, 8.439, 20.631], [-11.012, 13.566, 20.63], [-11.917, 10.55, 20.63], [-14.028, 12.661, 20.629], [-2.168, 3.41, 21.769], [0.847, 4.315, 21.767], [-4.279, 5.521, 21.769], [-1.264, 6.426, 21.77], [-6.389, 7.632, 21.77], [-3.374, 8.536, 21.77], [-8.501, 9.743, 21.766], [-5.485, 10.647, 21.77], [-10.612, 11.853, 21.766], [-11.517, 8.837, 21.766], [-12.724, 13.965, 21.765], [-13.629, 10.949, 21.766], [-0.058, 1.299, 21.765], [-1.77, 1.698, 22.906], [1.245, 2.603, 22.905], [-3.881, 3.809, 22.909], [-0.866, 4.714, 22.908], [-5.992, 5.92, 22.909], [-2.977, 6.824, 22.909], [-8.103, 8.031, 22.908], [-5.087, 8.935, 22.909], [-10.214, 10.142, 22.905], [-7.198, 11.046, 22.906], [-12.325, 12.253, 22.904], [-9.309, 13.158, 22.905], [-11.421, 15.27, 22.904], [-0.481, 2.993, 25.174], [2.536, 3.898, 25.172], [-2.593, 5.101, 25.179], [0.423, 6.008, 25.177], [-4.702, 7.208, 25.18], [-5.608, 4.194, 25.18], [-6.809, 9.318, 25.177], [-7.716, 6.303, 25.179], [-8.919, 11.432, 25.172], [-9.824, 8.414, 25.174], [-11.032, 13.547, 25.17], [-11.936, 10.529, 25.17], [-14.05, 12.643, 25.171], [-1.78, 1.698, 27.44], [1.239, 2.602, 27.436], [-3.894, 3.803, 27.45], [-0.877, 4.711, 27.445], [-6.001, 5.908, 27.452], [-2.988, 6.815, 27.452], [-8.106, 8.017, 27.446], [-5.093, 8.922, 27.45], [-10.214, 10.132, 27.435], [-7.199, 11.034, 27.44], [-12.327, 12.25, 27.432], [-9.31, 13.152, 27.432], [-11.425, 15.268, 27.433], [-2.18, 3.407, 28.584], [0.838, 4.314, 28.577], [-4.291, 5.512, 28.593], [-1.276, 6.42, 28.589], [-6.397, 7.619, 28.59], [-3.384, 8.525, 28.592], [-8.503, 9.732, 28.577], [-5.489, 10.635, 28.584], [-10.613, 11.85, 28.567], [-11.518, 8.83, 28.57], [-12.727, 13.965, 28.569], [-13.63, 10.947, 28.567], [-0.064, 1.299, 28.572], [-0.465, 3.01, 29.715], [2.554, 3.916, 29.708], [-2.58, 5.115, 29.73], [0.437, 6.024, 29.722], [-4.688, 7.221, 29.732], [-5.595, 4.208, 29.733], [-6.794, 9.331, 29.723], [-7.701, 6.315, 29.73], [-8.901, 11.447, 29.708], [-9.808, 8.428, 29.715], [-11.012, 13.564, 29.706], [-11.916, 10.546, 29.703], [-14.03, 12.662, 29.706], [-1.768, 1.735, 31.979], [1.258, 2.641, 31.963], [-3.892, 3.831, 32.016], [-0.868, 4.745, 31.996], [-5.978, 5.925, 32.03], [-2.979, 6.84, 32.029], [-8.082, 8.024, 31.997], [-5.066, 8.928, 32.018], [-10.187, 10.15, 31.966], [-7.174, 11.047, 31.978], [-12.296, 12.274, 31.953], [-9.269, 13.176, 31.955], [-11.403, 15.304, 31.953]]}, "structure_relaxed_in_r2scan": {"lattice_angstrom": [[3.921, 3.921, 0.0], [-15.682, 11.762, 0.0], [4.239, -6.327, 47.998]], "species": ["Ti", "Ti", "Ti", "Ti", "Ti", "Ti", "Ti", "Ti", "Ti", "Ti", "Ti", "Ti", "Ti", "C", "C", "C", "C", "C", "C", "C", "C", "C", "C", "C", "C", "C", "Ti", "Ti", "Ti", "Ti", "Ti", "Ti", "Ti", "Ti", "Ti", "Ti", "Ti", "Ti", "Ti", "Si", "Si", "Si", "Ge", "Si", "Ge", "Ge", "Si", "Si", "Si", "Ge", "Ti", "Ti", "Ge", "Ge", "Ge", "Ge", "Ge", "Ge", "Ge", "Si", "Si", "Si", "Si", "Si", "Si", "Si", "Ge", "Ge", "Ge", "Ge", "Ge", "Ge", "Ge", "Si", "Si", "Si", "Si", "Si", "Si", "Si", "Ge", "Ge", "Ge", "Ge", "Ge", "Ge", "Ge", "Si", "Si", "Si", "Si", "Si", "Si", "Si", "Ge", "Ge", "Ge", "Ge", "Ge", "Ge", "Ge", "Si", "Si", "Si", "Si", "Si", "Si", "Si", "Ge", "Ge", "Ge", "Ge", "Ge", "Ge", "Ge", "Si", "Si", "Si", "Si", "Si", "Si", "Si", "Ge", "Ge", "Ge", "Ge", "Ge", "Ge", "Ge", "Si", "Si", "Si", "Si", "Si", "Si", "Si", "Ge", "Ge", "Ge", "Ge", "Ge", "Ge", "Ge", "Si", "Si", "Si", "Si", "Si", "Si", "Si", "Ge", "Ge", "Ge", "Ge", "Ge", "Ge", "Ge", "Ti", "Ti", "Ti", "Ti", "Ti", "Ti", "Ti", "Ti", "Ti", "Ti", "Ti", "Ti", "Ti", "C", "C", "C", "C", "C", "C", "C", "C", "C", "C", "C", "C", "C", "Ti", "Ti", "Ti", "Ti", "Ti", "Ti", "Ti", "Ti", "Ti", "Ti", "Ti", "Ti", "Ti", "Al", "Al", "Al", "Al", "Al", "Al", "Al", "Al", "Al", "Al", "Al", "Al", "Al", "Ti", "Ti", "Ti", "Ti", "Ti", "Ti", "Ti", "Ti", "Ti", "Ti", "Ti", "Ti", "Ti", "C", "C", "C", "C", "C", "C", "C", "C", "C", "C", "C", "C", "C", "Ti", "Ti", "Ti", "Ti", "Ti", "Ti", "Ti", "Ti", "Ti", "Ti", "Ti", "Ti", "Ti", "Al", "Al", "Al", "Al", "Al", "Al", "Al", "Al", "Al", "Al", "Al", "Al", "Al", "Ti", "Ti", "Ti", "Ti", "Ti", "Ti", "Ti", "Ti", "Ti", "Ti", "Ti", "Ti", "Ti", "C", "C", "C", "C", "C", "C", "C", "C", "C", "C", "C", "C", "C", "Ti", "Ti", "Ti", "Ti", "Ti", "Ti", "Ti", "Ti", "Ti", "Ti", "Ti", "Ti", "Ti", "Al", "Al", "Al", "Al", "Al", "Al", "Al", "Al", "Al", "Al", "Al", "Al", "Al"], "cartesian_positions_angstrom": [[-2.557, 7.232, -13.863], [-4.677, 9.338, -13.812], [-3.452, 4.211, -13.879], [-5.579, 6.339, -13.829], [1.619, 2.964, -13.828], [-1.366, 2.076, -13.849], [-0.444, 5.103, -13.864], [-7.708, 8.432, -13.78], [-14.936, 11.708, -13.792], [-6.83, 11.43, -13.737], [-11.931, 12.608, -13.757], [-9.842, 10.517, -13.708], [-8.911, 13.532, -13.697], [-5.152, 4.619, -12.74], [2.935, 4.29, -12.725], [-2.156, 5.513, -12.744], [-7.258, 6.712, -12.676], [-6.388, 9.705, -12.647], [-4.266, 7.645, -12.685], [-13.674, 13.024, -12.662], [0.87, 6.401, -12.733], [-9.442, 8.798, -12.611], [-0.072, 3.374, -12.697], [-10.624, 13.935, -12.608], [-8.525, 11.8, -12.549], [-11.563, 10.91, -12.524], [-8.962, 7.095, -11.549], [-12.388, 14.365, -11.574], [-0.809, 6.834, -11.63], [-2.913, 8.902, -11.55], [-3.851, 5.94, -11.566], [-1.762, 3.818, -11.618], [-8.129, 10.036, -11.435], [0.253, 1.653, -11.481], [1.232, 4.677, -11.547], [-5.937, 8.032, -11.502], [-10.254, 12.226, -11.446], [-13.273, 11.406, -11.425], [-11.144, 9.164, -11.372], [-2.238, 6.828, -9.534], [-11.729, 13.089, -9.483], [-4.285, 9.594, -9.47], [-0.424, 5.099, -9.546], [1.691, 2.316, -9.462], [-6.644, 10.721, -9.457], [-3.614, 4.495, -9.535], [-1.818, 1.851, -9.262], [-5.802, 6.061, -9.266], [-9.744, 10.046, -9.266], [-9.198, 13.589, -9.223], [-7.833, 8.193, -8.933], [-11.691, 15.671, -8.99], [-13.302, 11.878, -7.972], [-5.534, 8.135, -7.9], [-1.995, 3.742, -7.752], [-1.912, 8.128, -7.569], [1.852, 3.899, -7.574], [-9.696, 11.779, -7.618], [-9.989, 8.216, -7.578], [-7.864, 11.782, -6.142], [-3.87, 7.864, -6.22], [-7.822, 7.849, -6.326], [-0.077, 3.916, -6.24], [-3.88, 3.895, -6.218], [-11.667, 11.77, -6.24], [0.013, -0.031, -6.305], [-11.762, 9.802, -4.852], [-7.841, 5.881, -4.852], [-7.841, 9.802, -4.852], [0.0, 5.881, -4.852], [-3.921, 5.881, -4.852], [-11.762, 13.722, -4.852], [0.0, 1.96, -4.852], [-5.881, 9.802, -3.465], [-1.96, 5.881, -3.465], [-5.881, 5.881, -3.465], [1.96, 1.96, -3.465], [-1.96, 1.96, -3.465], [-9.802, 9.802, -3.465], [-9.802, 13.722, -3.465], [-9.802, 7.841, -2.079], [-1.96, 7.841, -2.079], [-5.881, 7.841, -2.079], [1.96, 3.921, -2.079], [-1.96, 3.921, -2.079], [-9.802, 11.762, -2.079], [-13.722, 11.762, -2.079], [-3.921, 7.841, -0.693], [0.0, 3.921, -0.693], [-3.921, 3.921, -0.693], [-11.762, 11.762, -0.693], [0.0, 0.0, -0.693], [-7.841, 7.841, -0.693], [-7.841, 11.762, -0.693], [-7.841, 5.881, 0.693], [0.0, 5.881, 0.693], [-3.921, 5.881, 0.693], [-11.762, 13.722, 0.693], [0.0, 1.96, 0.693], [-7.841, 9.802, 0.693], [-11.762, 9.802, 0.693], [-1.96, 5.881, 2.079], [1.96, 1.96, 2.079], [-1.96, 1.96, 2.079], [-9.802, 9.802, 2.079], [-9.802, 13.722, 2.079], [-5.881, 5.881, 2.079], [-5.881, 9.802, 2.079], [-1.96, 7.841, 3.465], [1.96, 3.921, 3.465], [-1.96, 3.921, 3.465], [-9.802, 11.762, 3.465], [-13.722, 11.762, 3.465], [-5.881, 7.841, 3.465], [-9.802, 7.841, 3.465], [0.0, 3.921, 4.852], [-11.762, 11.762, 4.852], [0.0, 0.0, 4.852], [-7.841, 7.841, 4.852], [-7.841, 11.762, 4.852], [-3.921, 3.921, 4.852], [-3.921, 7.841, 4.852], [0.012, 5.89, 6.242], [-11.758, 13.723, 6.222], [-0.023, 1.961, 6.226], [-7.852, 9.791, 6.238], [-11.757, 9.805, 6.229], [-3.948, 5.877, 6.247], [-7.829, 5.885, 6.253], [-13.735, 13.72, 7.568], [-1.968, 5.891, 7.588], [-5.887, 9.793, 7.608], [-9.797, 13.731, 7.6], [-9.812, 9.795, 7.635], [-1.955, 1.968, 7.661], [-5.886, 5.879, 7.693], [-13.734, 11.786, 8.954], [1.961, 3.872, 8.994], [-5.874, 7.883, 9.06], [-1.932, 3.979, 9.011], [-9.866, 7.812, 9.002], [-9.799, 11.782, 8.988], [-1.978, 7.787, 9.049], [-7.904, 7.866, 10.353], [-11.777, 11.789, 10.318], [-11.749, 15.651, 10.354], [-3.897, 3.889, 10.376], [0.034, 3.916, 10.431], [-3.919, 7.844, 10.516], [-7.893, 11.79, 10.447], [-0.351, 1.888, 11.718], [-7.584, 6.01, 11.796], [-11.678, 13.704, 11.733], [0.475, 5.908, 11.766], [-4.225, 5.762, 11.799], [-8.204, 9.773, 11.776], [-11.722, 9.91, 11.747], [-3.875, 3.825, 13.796], [-8.071, 7.999, 13.792], [-12.307, 12.225, 13.783], [-5.071, 8.934, 13.828], [-11.446, 15.282, 13.785], [-0.843, 4.726, 13.81], [-9.309, 13.141, 13.794], [1.278, 2.55, 13.827], [-7.19, 10.994, 13.849], [-10.162, 10.074, 13.846], [-2.955, 6.78, 13.873], [-1.76, 1.678, 13.874], [-5.959, 5.867, 13.881], [-13.64, 10.914, 14.871], [-2.17, 3.395, 14.903], [-5.473, 10.613, 14.925], [-10.613, 11.805, 14.876], [-6.384, 7.594, 14.91], [-1.243, 6.405, 14.939], [0.846, 4.279, 14.914], [-3.368, 8.51, 14.942], [-12.702, 13.938, 14.946], [-11.511, 8.812, 14.924], [-0.035, 1.291, 14.981], [-8.46, 9.711, 15.001], [-4.242, 5.507, 15.023], [-14.007, 12.617, 16.072], [-10.998, 13.533, 16.055], [0.459, 6.01, 16.086], [-11.922, 10.525, 16.059], [-2.543, 5.082, 16.105], [-9.787, 8.403, 16.091], [-7.686, 6.309, 16.095], [-5.563, 4.187, 16.112], [-6.77, 9.299, 16.097], [-0.449, 3.002, 16.084], [2.566, 3.881, 16.087], [-8.901, 11.436, 16.079], [-4.672, 7.22, 16.105], [-1.714, 1.73, 18.342], [1.3, 2.622, 18.336], [-3.816, 3.828, 18.352], [-0.785, 4.745, 18.347], [-5.946, 5.949, 18.353], [-2.911, 6.852, 18.353], [-8.041, 8.052, 18.347], [-5.011, 8.972, 18.351], [-10.177, 10.165, 18.332], [-7.137, 11.07, 18.339], [-12.253, 12.27, 18.328], [-9.244, 13.196, 18.327], [-11.356, 15.286, 18.329], [-0.445, 2.989, 20.604], [2.57, 3.892, 20.598], [-2.555, 5.099, 20.61], [0.461, 6.005, 20.61], [-4.666, 7.21, 20.611], [-5.571, 4.194, 20.612], [-6.776, 9.319, 20.606], [-7.681, 6.305, 20.612], [-8.89, 11.43, 20.597], [-9.794, 8.414, 20.603], [-11.0, 13.542, 20.597], [-11.906, 10.525, 20.599], [-14.017, 12.637, 20.598], [-2.153, 3.391, 21.747], [0.863, 4.295, 21.742], [-4.264, 5.502, 21.748], [-1.249, 6.407, 21.749], [-6.375, 7.612, 21.748], [-3.359, 8.517, 21.75], [-8.487, 9.723, 21.738], [-5.472, 10.628, 21.745], [-10.599, 11.833, 21.735], [-11.504, 8.817, 21.737], [-12.71, 13.945, 21.734], [-13.615, 10.929, 21.735], [-0.043, 1.279, 21.737], [-1.75, 1.681, 22.88], [1.265, 2.586, 22.876], [-3.862, 3.794, 22.886], [-0.845, 4.698, 22.884], [-5.973, 5.904, 22.888], [-2.958, 6.809, 22.887], [-8.086, 8.017, 22.882], [-5.07, 8.92, 22.886], [-10.197, 10.126, 22.875], [-7.182, 11.031, 22.878], [-12.308, 12.238, 22.873], [-9.293, 13.141, 22.874], [-11.403, 15.253, 22.873], [-0.49, 2.948, 25.142], [2.525, 3.852, 25.138], [-2.604, 5.055, 25.151], [0.414, 5.962, 25.147], [-4.712, 7.162, 25.152], [-5.62, 4.146, 25.152], [-6.822, 9.272, 25.145], [-7.728, 6.257, 25.149], [-8.931, 11.387, 25.135], [-9.837, 8.368, 25.14], [-11.043, 13.502, 25.132], [-11.947, 10.486, 25.132], [-14.061, 12.598, 25.134], [-1.756, 1.691, 27.406], [1.262, 2.597, 27.399], [-3.87, 3.795, 27.418], [-0.853, 4.704, 27.413], [-5.977, 5.899, 27.42], [-2.963, 6.807, 27.421], [-8.083, 8.009, 27.409], [-5.07, 8.913, 27.416], [-10.19, 10.124, 27.394], [-7.176, 11.026, 27.401], [-12.305, 12.245, 27.389], [-9.287, 13.145, 27.39], [-11.403, 15.262, 27.393], [-2.159, 3.395, 28.552], [0.859, 4.303, 28.543], [-4.271, 5.499, 28.562], [-1.255, 6.408, 28.56], [-6.378, 7.606, 28.556], [-3.365, 8.513, 28.56], [-8.484, 9.719, 28.539], [-5.471, 10.622, 28.549], [-10.594, 11.838, 28.524], [-11.5, 8.818, 28.529], [-12.708, 13.954, 28.529], [-13.611, 10.936, 28.524], [-0.043, 1.288, 28.535], [-0.444, 2.994, 29.682], [2.574, 3.901, 29.673], [-2.563, 5.098, 29.699], [0.457, 6.007, 29.69], [-4.671, 7.205, 29.7], [-5.578, 4.192, 29.703], [-6.781, 9.316, 29.687], [-7.686, 6.3, 29.695], [-8.887, 11.433, 29.667], [-9.796, 8.413, 29.676], [-10.996, 13.549, 29.661], [-11.9, 10.532, 29.659], [-14.013, 12.646, 29.666], [-1.726, 1.76, 31.937], [1.306, 2.659, 31.924], [-3.847, 3.842, 31.976], [-0.825, 4.766, 31.957], [-5.938, 5.962, 31.992], [-2.928, 6.855, 31.992], [-8.042, 8.03, 31.951], [-5.014, 8.934, 31.971], [-10.15, 10.168, 31.91], [-7.136, 11.056, 31.926], [-12.258, 12.286, 31.9], [-9.231, 13.198, 31.897], [-11.349, 15.316, 31.909]]}}, {"contact_face": "(0001)", "contact_strains_percent": [0.9, -5.8], "area_angstrom2": 92.2, "formula": "C36Al24Ge45Si47Ti76", "electron_barrier_eV": 0.43, "hole_barrier_eV": 0.6, "interface_energy_J_per_m2": 0.12, "depth_of_the_deepest_atom_whose_bonding_differs_from_the_bulks_angstrom": 5.6, "k_mesh": [4, 4, 1], "largest_force_eV_per_angstrom": 0.118, "relaxation_settled": true, "thickest_mixed_layer_angstrom": 1.9, "contact_atoms": 136, "contact_atoms_over_3.6_angstrom_from_the_semiconductors": 95, "structure_from_the_learned_potential": {"lattice_angstrom": [[3.921, 7.841, 0.0], [-7.841, 7.841, 0.0], [-1.211, -3.934, 39.625]], "species": ["Ti", "Ti", "Ti", "Ti", "Ti", "Ti", "Ti", "Ti", "Ti", "Ti", "Ti", "Ti", "C", "C", "C", "C", "C", "C", "C", "C", "C", "C", "C", "C", "Ti", "Ti", "Ti", "Ti", "Ti", "Ti", "Ti", "Ti", "Ti", "Ti", "Ti", "Ti", "Si", "Ge", "Si", "Ge", "Si", "Ge", "Si", "Si", "Si", "Ti", "Ti", "Ge", "Ge", "Ge", "Ge", "Ge", "Ge", "Si", "Si", "Si", "Si", "Si", "Si", "Ge", "Ge", "Ge", "Ge", "Ge", "Ge", "Si", "Si", "Si", "Si", "Si", "Si", "Ge", "Ge", "Ge", "Ge", "Ge", "Ge", "Si", "Si", "Si", "Si", "Si", "Si", "Ge", "Ge", "Ge", "Ge", "Ge", "Ge", "Si", "Si", "Si", "Si", "Si", "Si", "Ge", "Ge", "Ge", "Ge", "Ge", "Ge", "Si", "Si", "Si", "Si", "Si", "Si", "Ge", "Ge", "Ge", "Ge", "Ge", "Ge", "Si", "Si", "Si", "Si", "Si", "Si", "Ti", "Ti", "Ge", "Ge", "Ge", "Ge", "Ge", "Si", "Si", "Si", "Si", "Si", "Ge", "Ti", "Ti", "Ti", "Ti", "Ti", "Ti", "Ti", "Ti", "Ti", "Ti", "Ti", "Ti", "C", "C", "C", "C", "C", "C", "C", "C", "C", "C", "C", "C", "Ti", "Ti", "Ti", "Ti", "Ti", "Ti", "Ti", "Ti", "Ti", "Ti", "Ti", "Ti", "Al", "Al", "Al", "Al", "Al", "Al", "Al", "Al", "Al", "Al", "Al", "Al", "Ti", "Ti", "Ti", "Ti", "Ti", "Ti", "Ti", "Ti", "Ti", "Ti", "Ti", "Ti", "C", "C", "C", "C", "C", "C", "C", "C", "C", "C", "C", "C", "Ti", "Ti", "Ti", "Ti", "Ti", "Ti", "Ti", "Ti", "Ti", "Ti", "Ti", "Ti", "Al", "Al", "Al", "Al", "Al", "Al", "Al", "Al", "Al", "Al", "Al", "Al"], "cartesian_positions_angstrom": [[-1.185, 3.22, -13.946], [-6.073, 11.06, -13.948], [-7.374, 8.415, -13.943], [-4.438, 8.408, -13.926], [1.437, 8.439, -13.923], [0.157, 5.837, -13.912], [-1.496, 8.436, -13.912], [-4.761, 13.657, -13.906], [-3.139, 11.059, -13.911], [-2.825, 5.82, -13.897], [-0.195, 11.069, -13.9], [-1.816, 13.646, -13.875], [0.336, 2.333, -12.815], [-1.287, 4.956, -12.77], [-4.58, 10.164, -12.786], [2.958, 7.55, -12.765], [-1.631, 10.192, -12.764], [1.311, 10.178, -12.754], [-5.849, 7.532, -12.738], [-2.931, 7.544, -12.733], [1.657, 4.954, -12.726], [0.032, 7.578, -12.727], [-3.263, 12.766, -12.713], [-4.241, 4.942, -12.686], [-1.078, 1.449, -11.635], [-3.069, 9.284, -11.63], [-6.012, 9.279, -11.628], [0.214, 4.055, -11.599], [-1.385, 6.68, -11.602], [-3.367, 14.508, -11.561], [-2.68, 4.063, -11.551], [-0.151, 9.347, -11.536], [-4.734, 11.875, -11.544], [-1.738, 11.896, -11.494], [1.557, 6.721, -11.487], [-4.328, 6.664, -11.438], [-1.202, 2.996, -9.539], [-0.017, 5.741, -9.537], [1.245, 2.784, -9.49], [-4.472, 9.139, -9.483], [-4.495, 13.503, -9.492], [1.263, 8.844, -9.444], [-1.879, 9.708, -9.32], [-2.037, 13.762, -9.302], [-2.462, 6.074, -9.251], [-0.084, 0.331, -8.982], [0.037, 11.614, -9.024], [-2.108, 11.75, -7.727], [-5.651, 7.81, -7.689], [-1.997, 7.896, -7.675], [2.001, 4.241, -7.683], [-1.828, 4.256, -7.555], [1.712, 7.018, -7.76], [-0.04, 0.025, -6.356], [0.097, 3.966, -6.186], [-0.047, 7.794, -6.265], [-3.952, 3.906, -6.28], [-3.849, 7.834, -6.192], [-3.961, 11.751, -6.242], [0.0, 1.96, -4.852], [0.0, 5.881, -4.852], [0.0, 9.802, -4.852], [-3.921, 5.881, -4.852], [-3.921, 9.802, -4.852], [-3.921, 13.722, -4.852], [-1.96, 13.722, -3.465], [-5.881, 9.802, -3.465], [1.96, 5.881, -3.465], [1.96, 9.802, -3.465], [-1.96, 5.881, -3.465], [-1.96, 9.802, -3.465], [-5.881, 7.841, -2.079], [1.96, 3.921, -2.079], [1.96, 7.841, -2.079], [-1.96, 3.921, -2.079], [-1.96, 7.841, -2.079], [-1.96, 11.762, -2.079], [-3.921, 3.921, -0.693], [-3.921, 7.841, -0.693], [-3.921, 11.762, -0.693], [0.0, 0.0, -0.693], [0.0, 3.921, -0.693], [0.0, 7.841, -0.693], [-3.921, 5.881, 0.693], [-3.921, 9.802, 0.693], [-3.921, 13.722, 0.693], [0.0, 1.96, 0.693], [0.0, 5.881, 0.693], [0.0, 9.802, 0.693], [1.96, 9.802, 2.079], [-1.96, 5.881, 2.079], [-1.96, 9.802, 2.079], [-5.881, 5.881, 2.079], [-5.881, 9.802, 2.079], [1.96, 5.881, 2.079], [-1.96, 3.921, 3.465], [-1.96, 7.841, 3.465], [-1.96, 11.762, 3.465], [-5.881, 7.841, 3.465], [1.96, 3.921, 3.465], [1.96, 7.841, 3.465], [0.0, 0.0, 4.852], [0.0, 3.921, 4.852], [0.0, 7.841, 4.852], [-3.921, 3.921, 4.852], [-3.921, 7.841, 4.852], [-3.921, 11.762, 4.852], [-0.01, 1.965, 6.36], [-0.052, 5.924, 6.216], [0.077, 9.756, 6.252], [-3.966, 5.798, 6.197], [-3.796, 9.825, 6.233], [-4.017, 13.738, 6.233], [1.877, 6.455, 7.55], [1.802, 8.922, 7.817], [-1.85, 9.861, 7.662], [-1.966, 6.04, 7.672], [-5.637, 9.691, 7.754], [-6.229, 6.002, 7.883], [-4.227, 7.394, 8.054], [0.033, 2.543, 9.052], [-2.022, 8.03, 9.254], [-1.15, 11.05, 9.625], [1.572, 5.22, 9.628], [-1.333, 4.83, 9.611], [-5.957, 8.18, 9.719], [-4.858, 10.856, 9.682], [-4.119, 5.464, 9.735], [-2.524, 2.581, 9.774], [0.361, 8.077, 9.774], [-3.261, 12.896, 9.797], [3.221, 8.036, 9.808], [-4.357, 7.135, 11.726], [-3.042, 9.793, 11.713], [-1.343, 7.112, 11.727], [1.583, 7.096, 11.8], [-6.016, 9.754, 11.83], [0.225, 4.489, 11.812], [-0.064, 9.745, 11.808], [-3.355, 14.914, 11.858], [-1.709, 12.374, 11.833], [-2.729, 4.507, 11.828], [-4.686, 12.352, 11.846], [-1.079, 1.894, 11.87], [-4.46, 8.879, 12.932], [-2.818, 6.259, 12.937], [-1.53, 8.856, 12.918], [-3.153, 11.465, 12.984], [-5.743, 6.253, 13.006], [0.114, 6.235, 12.966], [1.731, 3.632, 13.02], [0.437, 1.001, 13.037], [1.426, 8.844, 13.022], [-0.212, 11.47, 13.02], [-1.203, 3.635, 13.022], [3.056, 6.227, 13.038], [-2.95, 7.987, 14.092], [-5.864, 7.988, 14.163], [-4.575, 10.584, 14.16], [-1.649, 10.574, 14.148], [-0.026, 7.974, 14.145], [-4.236, 5.385, 14.165], [-1.321, 5.381, 14.154], [-3.256, 13.196, 14.189], [1.611, 5.365, 14.187], [0.314, 2.75, 14.198], [2.933, 7.968, 14.203], [-2.626, 2.749, 14.196], [-2.751, 4.497, 16.467], [-1.117, 1.87, 16.48], [-3.391, 14.938, 16.471], [-1.76, 12.32, 16.463], [-0.146, 9.708, 16.464], [1.482, 7.102, 16.471], [-4.709, 12.32, 16.469], [-3.075, 9.702, 16.454], [-1.458, 7.111, 16.454], [0.179, 4.493, 16.472], [-6.009, 9.709, 16.469], [-4.373, 7.109, 16.457], [-2.622, 2.749, 18.766], [2.932, 7.974, 18.768], [-3.274, 13.201, 18.766], [-1.642, 10.588, 18.766], [-0.01, 7.976, 18.768], [1.625, 5.362, 18.768], [-4.58, 10.588, 18.767], [-2.948, 7.975, 18.769], [-1.316, 5.364, 18.769], [0.32, 2.748, 18.768], [-5.887, 7.974, 18.768], [-4.255, 5.362, 18.766], [-0.212, 11.466, 19.933], [1.421, 8.853, 19.934], [3.055, 6.237, 19.936], [-3.152, 11.465, 19.934], [-1.519, 8.852, 19.935], [0.114, 6.239, 19.936], [1.749, 3.624, 19.935], [-4.459, 8.851, 19.935], [-2.827, 6.238, 19.936], [-1.193, 3.626, 19.934], [0.442, 1.01, 19.934], [-5.766, 6.237, 19.935], [-2.704, 4.503, 21.11], [-1.071, 1.891, 21.107], [-7.278, 7.117, 21.109], [-1.723, 12.342, 21.109], [-0.09, 9.732, 21.108], [1.542, 7.118, 21.11], [-4.664, 12.342, 21.11], [-3.03, 9.729, 21.107], [-1.399, 7.118, 21.109], [0.236, 4.503, 21.109], [-5.97, 9.73, 21.107], [-4.338, 7.116, 21.11], [-2.581, 2.772, 23.416], [2.97, 8.014, 23.403], [-3.228, 13.219, 23.402], [-1.601, 10.6, 23.416], [0.021, 8.01, 23.408], [1.665, 5.384, 23.402], [-4.529, 10.595, 23.412], [-2.909, 8.006, 23.417], [-1.276, 5.394, 23.415], [0.367, 2.77, 23.41], [-5.844, 8.005, 23.405], [-4.212, 5.383, 23.411]]}, "structure_relaxed_in_r2scan": {"lattice_angstrom": [[3.921, 7.841, 0.0], [-7.841, 7.841, 0.0], [-0.876, -3.852, 39.523]], "species": ["Ti", "Ti", "Ti", "Ti", "Ti", "Ti", "Ti", "Ti", "Ti", "Ti", "Ti", "Ti", "C", "C", "C", "C", "C", "C", "C", "C", "C", "C", "C", "C", "Ti", "Ti", "Ti", "Ti", "Ti", "Ti", "Ti", "Ti", "Ti", "Ti", "Ti", "Ti", "Si", "Ge", "Si", "Ge", "Si", "Ge", "Si", "Si", "Si", "Ti", "Ti", "Ge", "Ge", "Ge", "Ge", "Ge", "Ge", "Si", "Si", "Si", "Si", "Si", "Si", "Ge", "Ge", "Ge", "Ge", "Ge", "Ge", "Si", "Si", "Si", "Si", "Si", "Si", "Ge", "Ge", "Ge", "Ge", "Ge", "Ge", "Si", "Si", "Si", "Si", "Si", "Si", "Ge", "Ge", "Ge", "Ge", "Ge", "Ge", "Si", "Si", "Si", "Si", "Si", "Si", "Ge", "Ge", "Ge", "Ge", "Ge", "Ge", "Si", "Si", "Si", "Si", "Si", "Si", "Ge", "Ge", "Ge", "Ge", "Ge", "Ge", "Si", "Si", "Si", "Si", "Si", "Si", "Ti", "Ti", "Ge", "Ge", "Ge", "Ge", "Ge", "Si", "Si", "Si", "Si", "Si", "Ge", "Ti", "Ti", "Ti", "Ti", "Ti", "Ti", "Ti", "Ti", "Ti", "Ti", "Ti", "Ti", "C", "C", "C", "C", "C", "C", "C", "C", "C", "C", "C", "C", "Ti", "Ti", "Ti", "Ti", "Ti", "Ti", "Ti", "Ti", "Ti", "Ti", "Ti", "Ti", "Al", "Al", "Al", "Al", "Al", "Al", "Al", "Al", "Al", "Al", "Al", "Al", "Ti", "Ti", "Ti", "Ti", "Ti", "Ti", "Ti", "Ti", "Ti", "Ti", "Ti", "Ti", "C", "C", "C", "C", "C", "C", "C", "C", "C", "C", "C", "C", "Ti", "Ti", "Ti", "Ti", "Ti", "Ti", "Ti", "Ti", "Ti", "Ti", "Ti", "Ti", "Al", "Al", "Al", "Al", "Al", "Al", "Al", "Al", "Al", "Al", "Al", "Al"], "cartesian_positions_angstrom": [[-1.45, 3.226, -13.934], [-6.314, 11.069, -13.914], [-7.634, 8.406, -13.913], [-4.704, 8.416, -13.864], [1.169, 8.44, -13.886], [-0.093, 5.849, -13.878], [-1.767, 8.441, -13.862], [-5.005, 13.654, -13.843], [-3.396, 11.064, -13.846], [-3.089, 5.841, -13.856], [-0.46, 11.072, -13.855], [-2.085, 13.648, -13.815], [0.071, 2.336, -12.818], [-1.54, 4.968, -12.752], [-4.834, 10.175, -12.718], [2.698, 7.555, -12.724], [-1.891, 10.184, -12.704], [1.059, 10.183, -12.732], [-6.133, 7.531, -12.687], [-3.203, 7.557, -12.665], [1.413, 4.958, -12.687], [-0.23, 7.589, -12.679], [-3.512, 12.765, -12.635], [-4.5, 4.95, -12.637], [-1.32, 1.458, -11.619], [-3.33, 9.29, -11.541], [-6.296, 9.297, -11.616], [-0.03, 4.05, -11.615], [-1.644, 6.684, -11.569], [-3.653, 14.514, -11.459], [-2.921, 4.081, -11.534], [-0.388, 9.35, -11.514], [-4.98, 11.891, -11.477], [-1.977, 11.874, -11.46], [1.289, 6.729, -11.461], [-4.62, 6.666, -11.402], [-1.339, 3.046, -9.571], [-0.227, 5.721, -9.503], [1.073, 2.806, -9.513], [-4.945, 8.824, -9.499], [-5.086, 13.707, -9.309], [1.111, 8.927, -9.444], [-2.034, 9.699, -9.349], [-2.41, 13.64, -9.278], [-2.807, 6.041, -9.338], [-0.019, 0.435, -9.115], [0.034, 11.458, -8.988], [-2.15, 11.696, -7.717], [-5.756, 7.525, -7.568], [-2.08, 7.844, -7.761], [2.0, 4.097, -7.735], [-1.868, 4.332, -7.577], [1.932, 7.558, -7.563], [0.032, 0.064, -6.267], [0.074, 3.98, -6.233], [-0.112, 7.775, -6.282], [-3.982, 3.914, -6.266], [-3.857, 7.828, -6.179], [-3.988, 11.725, -6.244], [0.0, 1.96, -4.852], [0.0, 5.881, -4.852], [0.0, 9.802, -4.852], [-3.921, 5.881, -4.852], [-3.921, 9.802, -4.852], [-3.921, 13.722, -4.852], [-1.96, 13.722, -3.465], [-5.881, 9.802, -3.465], [1.96, 5.881, -3.465], [1.96, 9.802, -3.465], [-1.96, 5.881, -3.465], [-1.96, 9.802, -3.465], [-5.881, 7.841, -2.079], [1.96, 3.921, -2.079], [1.96, 7.841, -2.079], [-1.96, 3.921, -2.079], [-1.96, 7.841, -2.079], [-1.96, 11.762, -2.079], [-3.921, 3.921, -0.693], [-3.921, 7.841, -0.693], [-3.921, 11.762, -0.693], [0.0, 0.0, -0.693], [0.0, 3.921, -0.693], [0.0, 7.841, -0.693], [-3.921, 5.881, 0.693], [-3.921, 9.802, 0.693], [-3.921, 13.722, 0.693], [0.0, 1.96, 0.693], [0.0, 5.881, 0.693], [0.0, 9.802, 0.693], [1.96, 9.802, 2.079], [-1.96, 5.881, 2.079], [-1.96, 9.802, 2.079], [-5.881, 5.881, 2.079], [-5.881, 9.802, 2.079], [1.96, 5.881, 2.079], [-1.96, 3.921, 3.465], [-1.96, 7.841, 3.465], [-1.96, 11.762, 3.465], [-5.881, 7.841, 3.465], [1.96, 3.921, 3.465], [1.96, 7.841, 3.465], [0.0, 0.0, 4.852], [0.0, 3.921, 4.852], [0.0, 7.841, 4.852], [-3.921, 3.921, 4.852], [-3.921, 7.841, 4.852], [-3.921, 11.762, 4.852], [0.01, 1.967, 6.322], [-0.078, 5.912, 6.197], [0.059, 9.751, 6.28], [-3.984, 5.799, 6.189], [-3.797, 9.844, 6.25], [-3.971, 13.735, 6.204], [1.893, 6.484, 7.408], [1.788, 8.899, 7.825], [-1.87, 9.835, 7.712], [-1.992, 6.089, 7.642], [-5.714, 9.77, 7.679], [-6.134, 6.14, 7.778], [-4.148, 7.567, 7.933], [-0.113, 2.596, 8.967], [-2.091, 8.043, 9.371], [-1.164, 11.153, 9.606], [1.781, 5.594, 9.64], [-1.274, 4.951, 9.609], [-5.841, 8.243, 9.705], [-5.307, 11.0, 9.682], [-3.995, 5.547, 9.694], [-2.499, 2.728, 9.794], [0.389, 8.205, 9.79], [-3.101, 13.141, 9.796], [3.238, 8.166, 9.866], [-4.251, 7.211, 11.699], [-2.957, 9.861, 11.718], [-1.268, 7.204, 11.739], [1.647, 7.207, 11.802], [-5.938, 9.825, 11.842], [0.33, 4.558, 11.735], [0.005, 9.846, 11.816], [-3.258, 15.015, 11.833], [-1.632, 12.473, 11.812], [-2.628, 4.59, 11.824], [-4.601, 12.444, 11.769], [-1.006, 1.982, 11.859], [-4.369, 8.962, 12.899], [-2.733, 6.35, 12.921], [-1.454, 8.953, 12.916], [-3.072, 11.555, 12.934], [-5.653, 6.346, 12.989], [0.199, 6.314, 12.932], [1.824, 3.725, 12.978], [0.516, 1.083, 13.02], [1.502, 8.946, 13.026], [-0.125, 11.571, 13.004], [-1.105, 3.728, 12.986], [3.146, 6.317, 12.994], [-2.871, 8.077, 14.081], [-5.774, 8.073, 14.137], [-4.49, 10.681, 14.118], [-1.57, 10.677, 14.122], [0.05, 8.059, 14.127], [-4.153, 5.475, 14.144], [-1.226, 5.466, 14.124], [-3.18, 13.282, 14.147], [1.696, 5.453, 14.136], [0.402, 2.849, 14.157], [3.015, 8.051, 14.181], [-2.541, 2.851, 14.175], [-2.712, 4.555, 16.437], [-1.082, 1.932, 16.442], [-3.358, 14.995, 16.432], [-1.726, 12.382, 16.425], [-0.11, 9.77, 16.424], [1.514, 7.156, 16.428], [-4.678, 12.391, 16.42], [-3.046, 9.767, 16.411], [-1.426, 7.167, 16.414], [0.217, 4.553, 16.43], [-5.977, 9.775, 16.427], [-4.342, 7.166, 16.424], [-2.547, 2.835, 18.723], [3.007, 8.059, 18.722], [-3.199, 13.288, 18.722], [-1.564, 10.676, 18.722], [0.068, 8.062, 18.722], [1.702, 5.448, 18.722], [-4.506, 10.676, 18.722], [-2.872, 8.062, 18.723], [-1.239, 5.45, 18.725], [0.394, 2.835, 18.725], [-5.811, 8.06, 18.724], [-4.179, 5.45, 18.723], [-0.139, 11.554, 19.891], [1.494, 8.939, 19.893], [3.128, 6.324, 19.893], [-3.078, 11.552, 19.89], [-1.445, 8.94, 19.891], [0.188, 6.326, 19.892], [1.822, 3.711, 19.892], [-4.386, 8.938, 19.891], [-2.754, 6.325, 19.893], [-1.12, 3.712, 19.893], [0.514, 1.096, 19.89], [-5.694, 6.324, 19.893], [-2.634, 4.589, 21.062], [-0.999, 1.975, 21.059], [-7.207, 7.201, 21.061], [-1.653, 12.428, 21.06], [-0.02, 9.82, 21.061], [1.613, 7.202, 21.061], [-4.591, 12.427, 21.059], [-2.96, 9.816, 21.057], [-1.328, 7.203, 21.058], [0.307, 4.589, 21.059], [-5.899, 9.815, 21.057], [-4.266, 7.202, 21.061], [-2.456, 2.881, 23.37], [3.094, 8.121, 23.346], [-3.104, 13.321, 23.348], [-1.486, 10.716, 23.369], [0.128, 8.124, 23.352], [1.792, 5.486, 23.339], [-4.403, 10.694, 23.36], [-2.789, 8.108, 23.369], [-1.158, 5.504, 23.365], [0.499, 2.874, 23.362], [-5.714, 8.106, 23.355], [-4.099, 5.494, 23.369]]}}], "notes_on_the_results": {"notes": ["the chemical potentials given are in the middle of the range that the two crystals allow; the search could add or remove atoms at those, as if from a reservoir, and the interface energy includes what that gained; had the two crystals been their only source, with pure elements left over, the same cells would give about 1.4 J/m², or less if those elements reacted in turn", "in 1 of its 3 cells the two crystals have mixed, so the interface isn't abrupt: the barrier there is that of the mixed layer found, and not of the contact's own crystal and face, and the interface energy includes the heat of that reaction, as far as this thin cell and short search let it go"]}, "run_times": ["structure search with the learned potential PET-MAD, 3 runs (216 to 313 atoms): 1,203 to 1,531 s each on 16 vCPUs (AMD EPYC).", "r²SCAN relaxation in our DFT code, 2 runs (216 to 313 atoms): 195 to 589 s each on 60 vCPUs (AMD EPYC).", "r²SCAN single point in our DFT code (216 atoms): 362 s on 60 vCPUs (AMD EPYC).", "r²SCAN single point in our DFT code, 2 runs (228 to 313 atoms): 281 to 315 s each on 60 vCPUs (AMD EPYC).", "r²SCAN relaxation in our DFT code (228 atoms): 1,085 s on 16 vCPUs (AMD EPYC)."]}